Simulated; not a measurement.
{"material": "amorphous Sb₂₃Ge₇S₅₀Se₂₀", "nominal_atomic_percent": {"Ge": 7.0, "S": 50.0, "Sb": 23.0, "Se": 20.0}, "how_its_cells_were_made": "A learned potential (a NEP) cooled 6 melts of about 100 atoms (starting temperature 1200 K) at 0.7 K/ps, under 0.3 GPa, and another, PET-MAD, annealed them. VASP, in r²SCAN+rVV10 without spin, then relaxed each glass's atoms and volume at 0 K. The melts were cooled under a load, which was chosen to bring six trial glasses near their measured densities. So fast a quench leaves more disorder than a real glass has, and the composition may really crystallise or unmix.", "cell": "Number 4 of 6. One cell's values scatter about the glass's.", "atoms_in_the_cell": {"Ge": 7, "S": 51, "Sb": 24, "Se": 20}, "structure": {"method": "A learned potential's quench, last relaxed in r²SCAN+rVV10 by our DFT code.", "cubic_cell_side_angstrom": 14.182, "positions_angstrom": {"Ge": [[6.25, 8.43, 6.03], [4.43, 3.09, 6.29], [0.61, 1.27, 11.72], [3.12, 8.84, 6.98], [12.47, 11.33, 1.18], [9.47, 8.13, 5.42], [12.86, 8.28, 5.29]], "S": [[8.17, 1.36, 6.87], [6.48, 1.69, 12.38], [1.38, 13.36, 11.95], [7.07, 6.39, 1.24], [12.38, 9.55, 8.63], [9.49, 2.87, 4.06], [5.48, 3.67, 8.19], [10.85, 4.58, 1.14], [13.56, 4.49, 12.32], [5.07, 10.64, 0.86], [8.06, 10.04, 12.99], [1.71, 2.45, 10.25], [5.15, 12.27, 11.83], [7.55, 7.53, 4.45], [10.82, 3.41, 5.46], [9.06, 1.44, 0.99], [1.64, 6.2, 1.41], [0.5, 11.36, 1.36], [11.84, 6.43, 10.13], [10.44, 12.19, 13.01], [9.35, 13.8, 10.08], [12.07, 10.03, 6.59], [5.99, 13.74, 8.81], [1.76, 10.61, 10.17], [0.3, 8.84, 3.9], [2.66, 5.8, 11.85], [4.71, 8.9, 11.77], [1.35, 10.13, 6.71], [13.62, 4.44, 3.91], [2.5, 2.94, 2.77], [12.63, 1.1, 11.29], [9.93, 6.75, 7.12], [9.43, 7.1, 12.67], [4.27, 8.48, 5.03], [8.82, 4.27, 9.0], [2.31, 3.57, 6.59], [0.59, 6.93, 8.16], [11.36, 0.1, 5.87], [6.28, 3.7, 3.09], [6.95, 10.61, 6.13], [5.7, 4.84, 1.51], [2.52, 6.74, 7.53], [3.88, 0.75, 0.34], [12.13, 13.05, 13.94], [11.66, 9.51, 0.15], [0.88, 0.45, 5.17], [1.74, 7.32, 10.89], [4.85, 0.96, 6.04], [13.81, 6.65, 1.26], [9.94, 3.29, 11.93], [11.88, 11.53, 3.32]], "Sb": [[10.98, 2.44, 14.04], [10.03, 0.53, 3.16], [7.29, 2.17, 9.04], [13.96, 12.0, 10.6], [5.77, 11.07, 3.59], [13.07, 1.77, 5.07], [9.24, 9.04, 0.69], [4.13, 0.21, 3.77], [7.86, 5.28, 6.97], [0.14, 11.34, 3.81], [9.54, 7.27, 10.08], [2.45, 11.83, 8.13], [3.92, 13.83, 10.43], [13.25, 4.26, 1.4], [12.49, 6.71, 12.57], [1.48, 1.32, 7.64], [4.49, 6.94, 13.17], [8.05, 5.18, 13.41], [2.88, 3.04, 0.33], [3.59, 10.73, 12.94], [10.48, 1.76, 7.49], [7.14, 11.91, 0.16], [12.07, 3.5, 10.61], [1.83, 5.1, 3.75]], "Se": [[9.18, 13.87, 12.34], [0.73, 1.72, 14.06], [6.11, 5.55, 11.73], [6.58, 13.52, 3.32], [8.67, 11.17, 2.17], [13.52, 2.81, 7.47], [4.53, 2.03, 11.46], [7.75, 12.48, 9.33], [9.22, 10.4, 6.17], [13.45, 6.32, 6.5], [12.49, 1.15, 2.58], [3.53, 12.02, 4.62], [6.01, 1.11, 0.41], [5.22, 4.79, 4.76], [0.35, 8.36, 12.27], [14.05, 13.09, 8.28], [10.53, 9.8, 9.79], [6.35, 7.21, 8.02], [11.09, 7.72, 3.78], [4.52, 10.0, 8.41]]}}, "density": {"method": "The volume that VASP's r²SCAN+rVV10 gave after the learned potential's quench.", "known_error": "It was about 4% under the measured density in 32 chalcogenide glasses and films.", "g_per_cm3": 3.87}, "thermal_conductivity": {"method": "Calculated by the harmonic theory of Allen and Feldman, in r²SCAN+rVV10 without spin, by our plane-wave PAW DFT code. That relaxed the cell's atoms again at its volume, to 0.003 eV/Å, and found its force constants by perturbation theory, at 300 eV and Γ. They were interpolated to 4×4×4 wavevectors. The long-ranged forces of the Born charges are left out in this cell, where the filled and empty levels at that k-point, which may be a defect's, lie within 0.5 eV, and the levels there are smeared by 0.05 eV. A mode's diffusivity sums its couplings to the others by the heat flux, and we gave that sum's delta function a Gaussian's standard deviation of 0.48 meV, which is four spacings of the lower half of the modes. The modes have Bose–Einstein statistics, and the structure is frozen at every temperature. Anharmonicity, the long free paths of sound waves, any electrons' heat and a film's interfaces are left out.", "known_error": "It usually reads low, and it failed its check on changes. For about 35 chalcogenide glasses and films at room temperature, it gave a median of about 0.75 of the measured value, and 0.6 to 1.15 for eight in ten. Most bulk selenides read about 0.7, as did Ge₂Sb₂Te₅, the best-measured film, while one laboratory's films and two Te-rich glasses mostly read high. It followed the changes among bulk Ge–Ga–Se glasses, but among like tellurides it did worse than assuming none. Other temperatures are unchecked, and many such glasses soften or crystallise below 600 K.", "at_300_k_w_per_m_k": 0.159, "along_x_y_and_z_at_300_k_w_per_m_k": [0.19, 0.123, 0.164], "by_temperature_w_per_m_k": {"100 K": 0.141, "150 K": 0.151, "200 K": 0.155, "250 K": 0.158, "300 K": 0.159, "400 K": 0.16, "500 K": 0.161, "600 K": 0.162}}, "run_times": ["r²SCAN+rVV10 relaxation, perturbation theory and Allen–Feldman sums in our DFT code (102 atoms): 814 s on 16 vCPUs (AMD EPYC)."]}